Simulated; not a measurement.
{"film": "amorphous InGaZnO₄ of low density (5.53 g/cm³)", "defect": "an oxygen vacancy", "series": "Oxygen vacancies in amorphous InGaZnO₄ of low density (5.53 g/cm³), from site to site", "method": "Plane-wave PAW DFT in our DFT code, at the one k-point (¼, ¼, ¼) and at the film's own fixed lattice. r²SCAN found the structures, with the middle of a smooth cutoff at 330 eV in the searches and then at 540 eV. HSE06, DD-PBE0 and HISS are single points at those structures, at 510 eV. DD-PBE0 has 1/ε∞ = 0.292 of exact exchange, by the film's calculated ε∞, and HISS is a double range-separated hybrid. An even number of electrons was relaxed without spin, and then tested for a lower magnetic state in r²SCAN, but in the hybrids only at saddles with a narrow gap. \"HSE06, relaxed\" is no single point, but has each structure converged again in HSE06. At each charge DFT relaxed starting structures about the site, and for a full shell that stayed there a learned potential proposed more. The lowest form at the site was taken, which needn't be the lowest in the cell. Where hops were searched, it then settled, step by step, into any lower minimum that it reaches with its electrons kept, either over less than 0.2 eV or, if that minimum is no hop away, by a way no higher than its lowest hop. Values are for the settled form unless they say otherwise. A vacancy lies at that O site of the perfect film which is left over when all O are matched to those by the least movement, so it can move while trapped electrons stay on some of the same metals. An ionised one often settles at another site, and its main level then includes that move. Annealing, which wasn't done, would let an ionised one find lower sites and the glass close up further about it, and so raise its levels. A formation energy has the Fermi level at the conduction edge, counts O from ½O₂ and H from ½H₂ at rest, and has Kumagai and Oba's correction for a charge's images. A level (q/q′) is the Fermi level at which those charges tie. Levels are counted from the same method's conduction edge in the perfect cell, with its atoms at rest, so a negative one is in the gap and a positive one in the band. That edge is at Γ, from a 2×2×2 mesh. Electrons that spread over more than a quarter of the atoms are the band's, and give no value. Atoms' shares and charges, lengths and harmonic wavenumbers are r²SCAN's. A free energy adds the ideal gas and three modes for each atom that comes or goes, and no other change in the film's vibrations or edges. To see whether the glass itself had relaxed, each full shell's form was undone, with any missing O put back in the best of up to 25 holes. A form one hop away wasn't, and may include such a gain. It's the end of one of the lowest few hops, and others may end lower. In, Ga and Zn count as bonded to O within 2.65, 2.35 and 2.5 Å, and to H within 2.45, 2.2 and 2.25. A bond to O is broken or made if it passes that by 0.15 Å on both sides. Coordinates are in Å from the O, the vacant site, the H or the middle of two H.", "film's_making": "The film is modelled by 8 cubic, periodic and stoichiometric cells of 168 atoms, with no surface and no hydrogen of their own. A learned potential cooled each from a melt, at 10 K/ps from 1,900 to 700 K, in a swollen box that it then released, which left it less dense, with wider voids. r²SCAN relaxed the cells to zero pressure, though a cube keeps a shear stress of about 1 GPa, and aged them: it put a vacancy (neutral, and +2) or a proton at each O, or a hydride beside each metal atom, relaxed, undid that and relaxed again, and kept any form that was over 0.04 eV lower with no O–O or metal–metal bond. A wider search can still find lower ones. A sputtered or ALD film isn't made so, and its structure may differ.", "known_errors": "At 34 sites r²SCAN's search was repeated with twice the effort and another seed. Of their 60 forms, 49 kept their energy within 0.05 eV. Seven came out lower, by up to 0.4 eV (about 30% of r²SCAN's gap), and four higher, by up to 0.75. Forms in five compositions were relaxed again in cells eight times as large, in r²SCAN at the lower cutoff and with no new search. Some bare vacancies then gave their electrons to the band, and fell by 0.4 to 1.5 eV (30% of r²SCAN's gap or more), so the small cell can hold forms that a film wouldn't. They were all three neutral ones whose filled level lay within 0.3 eV of the conduction edge, three of 13 from there to 0.7, and seven of nine at +1 within 0.6, but none of 13 deeper forms. With electrons kept at the defect, 39 levels moved by 0.05 eV (root mean square; 4% of that gap), and 81 formation energies by 0.06, but 20 others, in which more than five atoms move over 0.5 Å, by 0.18 (15%). At the same structures, 16 r²SCAN levels differed in VASP by 0.04 eV, and 40 formation energies by 0.07 (root mean squares; 3 and 5% of the gap). From each method's conduction edge, 29 levels lay on average 0.57 eV higher in r²SCAN than in the RPA with G₀W₀'s edge, and 0.40 higher in HSE06 (19 and 14% of G₀W₀'s gap). DD-PBE0's and HISS's differed from the RPA's by 2 and 5% of it (root mean squares), though their gaps are 17% wider. Where the ionised vacancy barely stays at its site, how far it settles depends on the search. ", "lab_check": "We found no measured thermodynamic level or formation energy of this defect in an amorphous film, so those and their trends with composition are unchecked. In crystalline ZnO, each method makes the vacancy deep, with no stable +1 charge, as is observed. Its filled level's depth there was 32% (1.0 eV) less than its absorption peak's energy in HSE06, which misses our bar of 0.8 eV, and 9 to 11% less in DD-PBE0 and HISS. With no bar set, 53 neutral vacancies' filled levels in amorphous InGaZnO₄ were compared with the mean optical depths of states in two sorts of transistor, which were put down to vacancies only by comparison with DFT. On average HSE06's were 17 and 31% too shallow, DD-PBE0's 36 and 13% too deep, and HISS's within 15%. HSE06's gap of amorphous InGaZnO₄ is 21% under measured ones, and DD-PBE0's and HISS's are 8 to 9% over.", "cell": {"atoms": "In24 Ga24 Zn24 O96", "side_Å": 13.09, "film's_density_g/cm³": 5.53}, "site": "cell 5, site 152 (In2Zn2), an O that was chosen at random, apart from its cell's others", "that_O_in_the_perfect_film": {"its_metals_(and_how_many_O_each_has)": "Zn at 2.07 Å (4 O), In at 2.09 Å (5 O), In at 2.15 Å (5 O), Zn at 2.17 Å (5 O)", "Bader_charge_e": -1.28, "electron's_potential_energy_over_the_mean_at_O_eV": 0.23, "atoms_within_3.5_Å_xyz": "O 0.00 0.00 0.00; Zn 0.17 2.04 -0.31; In -1.00 -0.21 1.82; In 2.12 -0.14 -0.29; Zn -0.50 -2.06 -0.48; O 1.85 1.90 0.53; O -1.08 -1.26 -2.15; O 1.64 -2.33 -0.22; O -1.77 -2.14 1.29; O 0.51 2.12 -2.26; O -2.79 0.86 1.29; O 0.52 -1.59 2.78; O 2.84 -0.41 1.68; O -0.16 1.03 3.19"}, "cell's_gap_eV": {"r²SCAN": 1.24, "HSE06": 2.42, "DD-PBE0": 3.53, "HISS": 3.3, "HSE06, relaxed": 2.49}, "calculated_static_permittivity_in_the_correction": 11.0, "charges": [{"charge": "+2", "starting_structures": "28, of which 2 went to another place or bonding", "film's_change": {"furthest_move": "O by 1.52 Å", "move_over_0.5_Å": "13 O, 3 Zn, 2 In and 1 Ga", "bonds_broken": "3 In–O, 1 Ga–O and 4 Zn–O", "bonds_made": "4 In–O and 4 Zn–O"}, "atoms_within_3.5_Å_xyz": "O -0.10 -0.91 -1.49; In 1.83 -0.38 -0.61; O 1.55 1.57 0.33; Zn -0.55 -2.43 -0.17; In -1.56 -0.54 1.98; O -2.38 -1.45 0.05; O 2.41 -0.58 1.52; O -0.37 -2.29 1.90; O -0.20 0.55 3.01; O 1.62 -2.64 -0.27; Zn 0.60 3.04 -0.44; Zn -2.79 -0.53 -1.61; O -2.70 1.16 1.46; In 1.56 1.51 2.54; O 0.62 2.36 -2.28", "formation_energy_eV": {"r²SCAN": 3.12, "HSE06": 3.48, "DD-PBE0": 4.5, "HISS": 4.65, "HSE06, relaxed": 3.55}, "of_which_the_images'_correction_in_r²SCAN_eV": 0.42}, {"charge": "+1", "starting_structures": "3, of which 1 gave electrons to the conduction band", "trapped_electrons": {"of_the_highest_filled_level": "In with 4 O has 23% (and gains 0.37 e), In with 4 O has 10% (and gains 0.15 e), Zn with 4 O has 5% (and gains 0.09 e)", "closest_of_those_metals": "In–Zn at 2.96 Å, against 2.99 in the perfect film"}, "film's_change": {"furthest_move": "Zn by 1.05 Å", "move_over_0.5_Å": "1 Zn and 1 O", "bonds_made": "1 Zn–O"}, "trapped_electrons'_Kohn–Sham_level_eV": {"r²SCAN": -0.68, "HSE06": -1.18, "DD-PBE0": -2.11, "HISS": -1.63, "HSE06, relaxed": -1.26}, "formation_energy_eV": {"r²SCAN": 3.76, "HSE06": 3.84, "DD-PBE0": 4.39, "HISS": 4.61, "HSE06, relaxed": 3.87}, "of_which_the_images'_correction_in_r²SCAN_eV": 0.16}, {"charge": "0", "starting_structures": "35, of which 5 gave electrons to the conduction band", "trapped_electrons": {"of_the_highest_filled_level": "In with 4 O has 21% (and gains 0.64 e), In with 4 O has 14% (and gains 0.36 e)", "closest_of_those_metals": "In–In at 3.10 Å, against 3.77 in the perfect film"}, "film's_change": {"furthest_move": "Zn by 1.08 Å", "move_over_0.5_Å": "1 Zn, 1 O and 1 In", "bonds_made": "1 Zn–O"}, "atoms_within_3.5_Å_xyz": "In -0.67 -0.16 1.40; In 1.88 -0.19 -0.38; Zn -0.56 -2.31 -0.40; O -0.99 -1.22 -1.98; O 1.70 1.79 0.54; O 1.53 -2.51 -0.24; O -2.61 0.89 1.26; O -1.77 -2.16 1.27; Zn 0.61 3.04 -0.36; O 2.78 -0.50 1.53; O -0.20 0.97 3.07; O 0.61 2.31 -2.19; O 0.51 -1.62 2.77", "trapped_electrons'_Kohn–Sham_level_eV": {"r²SCAN": -0.64, "HSE06": -1.18, "DD-PBE0": -2.11, "HISS": -1.6, "HSE06, relaxed": -1.29}, "formation_energy_eV": {"r²SCAN": 3.41, "HSE06": 3.2, "DD-PBE0": 3.29, "HISS": 3.63, "HSE06, relaxed": 3.19}}], "level_(+2/0)_from_the_conduction_edge_eV": {"r²SCAN": 0.14, "HSE06": -0.14, "DD-PBE0": -0.6, "HISS": -0.51, "HSE06, relaxed": -0.18}, "stable_charge_at_the_conduction_edge,_before_any_hop": {"r²SCAN": "+2", "HSE06": "0", "DD-PBE0": "0", "HISS": "0", "HSE06, relaxed": "0"}, "those_methods_agree_on_it": false, "levels_with_every_charge_at_the_chosen_site_eV": {"(+2/+1)": {"r²SCAN": 0.64, "HSE06": 0.36, "DD-PBE0": -0.11, "HISS": -0.04, "HSE06, relaxed": 0.32}, "(+1/0)": {"r²SCAN": -0.35, "HSE06": -0.64, "DD-PBE0": -1.1, "HISS": -0.98, "HSE06, relaxed": -0.69}}, "correlation_energy_U_there,_the_second_electron's_level_less_the_first's_eV": {"r²SCAN": -0.98, "HSE06": -1.0, "DD-PBE0": -0.99, "HISS": -0.93, "HSE06, relaxed": -1.01}, "notes": ["At charge +2, the film doesn't go back once the defect is undone, but in r²SCAN stays 0.38 eV over where it began."], "note_on_the_runs": "A run of rough relaxations has up to four, with the time of all and the steps of the longest.", "run_times": ["rough r²SCAN relaxations of a search, in our DFT code, 28 runs (167 to 168 atoms): 53 to 534 s each on 8 vCPUs (AMD EPYC, Intel Xeon).", "relaxations with a learned potential, and not DFT, 2 runs (167 atoms): 3 s each on one shared H100.", "r²SCAN relaxation and single point, in our DFT code, 5 runs (167 to 168 atoms): 223 to 410 s each on 8 vCPUs (AMD EPYC).", "single points in HSE06, DD-PBE0, HISS, with the search for lower states, in our DFT code, 4 runs (167 to 168 atoms): 41 to 100 s each on one H200.", "HSE06 relaxation and single point, in our DFT code, 4 runs (167 to 168 atoms): 25 to 43 s each on one H200.", "rough r²SCAN relaxations of a search, in our DFT code (167 atoms): 178 s on 4 vCPUs (AMD EPYC).", "the molecule O₂ in each method, in our DFT code (2 atoms): 229 s on 8 vCPUs (AMD EPYC).", "r²SCAN force constants by finite differences, in our DFT code (168 atoms): 208 s on 8 vCPUs (AMD EPYC).", "single points in r²SCAN, HSE06, DD-PBE0, HISS, with the search for lower states, in our DFT code (168 atoms): 127 s on one H200.", "single points in HSE06, with the search for lower states, in our DFT code (168 atoms): 36 s on one H200."]}